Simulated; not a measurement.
{"fragment": "SiHI2", "formula": "SiHI2", "covered_by": "Si*, 16 in the cell, or 11.8 a nm²", "face": "Mo₃Si(110)", "about": "Part of a network of reactions for the thermal atomic layer deposition of Mo3Si on itself. The slab was cut from the crystal at rev-vdW-DF2's lattice (a = 4.891 Å), and is 6.7 Å thick, with its lowest 44% of atoms held and Si outermost. In rev-vdW-DF2 it had the lowest surface energy of 15 endings of 5 low-index faces that aren't polar, each in its smallest cell, at chemical potentials midway between those of the film's equilibria with its two neighbouring solids. In rev-vdW-DF2's tests of this slab with Cl, CO and an adatom, a finer k-mesh than the energies' moved an energy of adsorption by up to 0.008 eV (0.5%), a wider cell (where the site was the same) by 0.005 eV (0.3%), and more held layers by 0.05 eV (3.1%), where the percentages are of those energies' mean size.", "method": "Plane-wave PAW DFT in our DFT code. rev-vdW-DF2 made the structures and vibrations, from starts that learned potentials proposed, and r²SCAN+rVV10, optB88-vdW and RPBE are single points on those structures. optB88-vdW is close kin to rev-vdW-DF2, so their agreement shows little. RPBE has no dispersion, so it binds large fragments too weakly, to the slab and to each other. A star marks what is adsorbed. Energies are electronic, with no zero-point energy unless they say so. PET-MAD ran with D3 dispersion. The slab is Mo48Si24, with its lowest 32 atoms held, in a cell of 1.35 nm² by 25 Å, with a dipole correction. Its k-mesh is 2×2 shifted for structures and 3×3 shifted for energies, which are extrapolated from a Gaussian smearing of 0.2 eV. Each energy had a search for lower electronic states. rev-vdW-DF2's also tested for a magnet, and the other methods have spin only where it found one. In a bond or a structure the slab's atoms are marked (s) and the layer's (l), and z is from the slab's highest atom under the layer alone. Atoms count as bonded within 1.22 times the sum of their covalent radii plus 0.1 Å, and hollows of different stacking aren't told apart. Wavenumbers are with the slab held still, so by the reduced mass the stretch of a bond to one of its atoms is too low, by up to about half where that atom is much the lighter. The layer is held still too, so the stretch of a heavy atom's bond to one of its light atoms can be several times too low. The layer serves as the surface. Its atoms stay near their places in the lowest arrangement found in which all touch the slab, and none of the slab's moves by over about 1.8 Å. Each energy is taken against that layer alone. Whatever the equation names is added to the whole layer. Whether such a layer would form, or last at a process's temperature, isn't tested here.", "the_layer_alone_in_rev-vdW-DF2": {"copies_by_their_bonds": {"Si to 2 Mo and 2 Si": 10, "Si to 3 Mo and 2 Si": 4, "Si to 1 Mo and 1 Si": 2}, "contacts_of_bonding_length_between_copies": {"Si–Si": 18}}, "known_errors": ["Against 9 binding energies of H, O and small molecules on Ru, Rh and Ir, derived from measurements, the mean absolute error was 0.33 eV (29% of the mean size) in rev-vdW-DF2, 0.49 (43%) in r²SCAN+rVV10, 0.33 (29%) in optB88-vdW and 0.29 (25%) in RPBE. In rev-vdW-DF2, all of them were too strong. RPBE's error is mostly that of NH₃ and two alkanes, which it binds too weakly or not at all. In rev-vdW-DF2, 7 differences between them of over 0.2 eV (0.61 on average) were 25% off, and 100% had the right sign. So rev-vdW-DF2 missed our pass mark (0.2 eV and 25%, with differences under 50% off and 85% right in sign). Trends between faces are barely tested. No measured case had a halogen, a precursor or a large ligand, or was on Mo or a compound.", "That check is of clean faces. Among spectators only two values were checked, water's binding among O on Ru and CO's barrier to burning among O on Rh (with 0.44 of a layer, against the measured 0.5), and the mean absolute error was 0.18 eV (20% of the mean size) in rev-vdW-DF2, 0.33 (37%) in r²SCAN+rVV10, 0.18 (21%) in optB88-vdW and 0.27 (30%) in RPBE. These are too few for a pass.", "A lower arrangement may exist. A fragment that is no step's reactant has seldom had such a start.", "Of 161 random states and tops on covered faces, a search twice as long from another seed found one lower by over 0.1 eV for 29 (18%), by 1.12 eV at most, and only a higher one for 25. It found one for 1 of the 2 that had none.", "In 14 random cases with no spin in the narrower cells, VASP's r²SCAN+rVV10 gave the saddles' heights over their two ends within 0.008 eV of this program's on average (1.0% of their mean size), and 0.04 eV at worst."], "search": "The learned potential PET-MAD relaxed 112 starts, and then 64 changes to the lowest. Another learned potential relaxed the lowest again, with more starts. DFT relaxed 5 of the proposed structures.", "reaction": "2 HI(g) + SiH4(g) → SiHI2* + 2.5 H2(g)", "its_energy_eV": {"covered": {"rev-vdW-DF2": -2.46, "r²SCAN+rVV10": -2.62, "optB88-vdW": -2.46, "RPBE": -1.45, "range": "1.17 eV, 52% of their mean size (0.16 eV without RPBE)", "signs": "agree"}, "clean": {"rev-vdW-DF2": -3.33, "r²SCAN+rVV10": -3.3, "optB88-vdW": -3.33, "RPBE": -2.11}}, "rise_from_the_clean_face_eV": {"rev-vdW-DF2": 0.87, "r²SCAN+rVV10": 0.68, "optB88-vdW": 0.87, "RPBE": 0.65, "range": "0.22 eV, 29% of their mean size (0.19 eV without RPBE)", "signs": "agree"}, "in_rev-vdW-DF2": {"bonded": "Si to 1 Si", "bonded_on_the_clean_face": "I to 1 Mo (×2); Si to 1 Mo", "bonds_to_the_slab_Å": {"Si2–Si(l)": [2.33]}, "own_bonds_Å": {"I1–Si2": 2.48, "Si2–H3": 1.5, "Si2–I4": 2.47}, "bader_charge_e": -0.08, "bader_charges_e": {"I1": -0.47, "Si2": 1.47, "H3": -0.61, "I4": -0.47}, "work_function_eV": {"the_layer_alone": 4.67, "with_it": 4.69}, "wavenumbers_cm-1": "14 15 17 45 53 91 247 341 364 628 669 2106", "structure_Å": "I1 0.00 0.00 4.66; Si2 -1.73 -1.31 3.47; H3 -1.22 -2.71 3.39; I4 -3.89 -1.37 4.67; Si(l) -1.98 -0.18 1.44"}, "doubts": ["Some of these results are doubtful; see the notes after them."], "notes_on_the_results": {"doubts": ["In rev-vdW-DF2 1 of 5 starts of SiHI2* on the clean face didn't stay as they were. The lowest of those became SiI2* + H*, 0.47 eV above the given state, which may be short-lived."]}, "run_times": ["a search for a fragment's layers with the learned potential PET-MAD (104 atoms): 2,033 s on 16 vCPUs (AMD EPYC).", "anneals by molecular dynamics, and relaxations with a learned potential, and not DFT (88 atoms): 132 s on one shared H100.", "relaxations with a learned potential, and not DFT, 2 runs (88 to 92 atoms): 1 to 14 s each on one shared H100.", "rev-vdW-DF2 relaxation of a slab in our DFT code, 10 runs (88 to 92 atoms): 60 to 585 s each on 16 vCPUs (AMD EPYC, Intel Xeon).", "rev-vdW-DF2 single point on a slab in our DFT code, with a search for lower electronic states, 4 runs (88 to 92 atoms): 18 to 518 s each on 16 vCPUs (AMD EPYC, Intel Xeon).", "a search for a fragment's poses with the learned potential PET-MAD (92 atoms): 468 s on 16 vCPUs (Intel Xeon).", "r²SCAN+rVV10 single point on a slab in our DFT code, with a search for lower electronic states, 2 runs (88 to 92 atoms): 165 to 389 s each on 16 vCPUs (AMD EPYC, Intel Xeon).", "optB88-vdW single point on a slab in our DFT code, with a search for lower electronic states, 2 runs (88 to 92 atoms): 116 to 127 s each on 16 vCPUs (Intel Xeon).", "RPBE single point on a slab in our DFT code, with a search for lower electronic states, 2 runs (88 to 92 atoms): 39 to 85 s each on 16 vCPUs (AMD EPYC, Intel Xeon).", "rev-vdW-DF2 force constants of an adsorbate by finite differences in our DFT code (92 atoms): 370 s on 16 vCPUs (AMD EPYC)."]}